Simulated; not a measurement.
{"formula": "Cs3RbAu2Bi2", "space_group": "Pm", "property": "orbital make-up of the electronic states", "method": {"name": "r²SCAN+rVV10, with Löwdin's projections of the states", "program": "our DFT code", "known_error": "In our tests on 61 crystals, our DFT code and VASP agreed within 0.05 eV on a centre and 1 point on a share nine times in ten, but another choice of orbitals often changes a share by 10 to 60% of itself, and typically moves a centre by 0.1 eV, or by 0.3 for an early metal's d and 0.7 for a metal's p."}, "notes": ["Our DFT code projects the states on free atoms' orbitals, made orthogonal by Löwdin's method, and our own script averages over energy, so counts and shares are approximate.", "A shell's centre is the mean energy of the middle 80% of its filled states, over all its element's atoms, and its marks are the means around their 10% and 90% points. Its count includes its share of the bonds, so a formally empty shell has one too.", "The shares of the highest filled and the lowest empty state are means over any states that are degenerate with them. Those within 0.3 eV can differ, since a flatter band nearby can outweigh that state.", "The empty d shell of Cs isn't projected on, so the other atoms' shares take in part of that weight.", "These states are calculated without spin–orbit coupling, which would split Au 5d, Bi 6p, Cs 5p and Rb 4p."], "caution": "Some of these results are doubtful; see the notes after them.", "structure": {"cell": {"a": 6.648, "b": 7.211, "c": 7.422, "beta": 110.99}, "sites": [["Cs", "1a", 0, 0, 0], ["Cs", "1a", 0.3528, 0, 0.6833], ["Cs", "1b", 0.0241, 0.5, 0.2719], ["Rb", "1b", 0.6793, 0.5, 0.5898], ["Au", "2c", 0.5082, 0.251, 0.1429], ["Bi", "1a", 0.7494, 0, 0.4089], ["Bi", "1b", 0.2841, 0.5, 0.865]], "relaxed_in": "r²SCAN+rVV10", "starting_structure": "a calculated one from the Open Quantum Materials Database"}, "values": {"filled_shells": {"Cs 5p": {"electrons_per_atom": 6.0, "centre_eV": -9.83, "lower_mark_eV": -10.3, "upper_mark_eV": -9.4}, "Rb 4p": {"electrons_per_atom": 6.0, "centre_eV": -12.39, "lower_mark_eV": -12.4, "upper_mark_eV": -12.4}, "Au 5d": {"electrons_per_atom": 9.8, "centre_eV": -3.7, "lower_mark_eV": -4.3, "upper_mark_eV": -3.1}, "Bi 6s": {"electrons_per_atom": 1.8, "centre_eV": -10.2, "lower_mark_eV": -10.8, "upper_mark_eV": -7.3}, "Bi 6p": {"electrons_per_atom": 4.3, "centre_eV": -1.31, "lower_mark_eV": -4.1, "upper_mark_eV": -0.2}}, "shares_within_0.3_eV_of_the_valence_band_top_percent": {"Bi 6p": 76, "Au 5d": 9, "the rest": 15}, "shares_within_0.3_eV_of_the_conduction_band_bottom_percent": {"Bi 6p": 17, "Bi 6s": 4, "Au 5d": 2, "the rest": 77}, "shares_of_the_highest_filled_state_percent": {"Bi 6p": 77, "Au 5d": 10, "the rest": 13}, "shares_of_the_lowest_empty_state_percent": {"Bi 6s": 17, "Bi 6p": 9, "Au 5d": 7, "the rest": 67}}, "ground_state": {"method": "r²SCAN+rVV10", "program": "our DFT code", "energy_above_hull_meV_per_atom": 0, "magnetic_order": "none"}, "notes_on_the_results": {"notes": ["Energies are from the valence-band top, and states are counted down to −12 eV, or −17 for Cs 5p, Rb 4p, Bi 6s and Bi 6p. A shell may have gaps between its marks, so its centre is a mean and needn't be a level. Weight in a distant band can pull a mark far out, and the centre too.", "The highest energy at which Cs 5p holds most of the states is −9.20 eV, and the next band begins 4.60 eV above that. The highest energy at which Rb 4p holds most of the states is −12.35 eV, and the next band begins 1.45 eV above that.", "The rest of the states lies in shells that aren't named, such as most elements' outer s, or in no orbital, as between the atoms. At the conduction-band bottom it is so large that the named shells are a poor description. Most metals' empty p shells aren't projected on, so their neighbours' counts and shares take in part of that weight.", "The remaining notes are on the crystal's structure and ground state.", "The crystal's relaxation moved far from the starting structure.", "Spin–orbit coupling narrows the gap in r²SCAN+rVV10 little, if at all. In our tests on such compounds of Pb, Bi or Po, that gap was typically 20 to 30% narrower than HSE06's, which may itself be too wide."]}, "run_times": {"this_property": ["Our DFT code, r²SCAN+rVV10 single point with density of states (8 atoms, 4×4×4 k-mesh, 576-point k-mesh for the density of states): 35 s on 16 vCPUs (AMD EPYC)."]}}